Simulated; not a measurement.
{"formula": "K2TeSe3", "space_group": "P2_1/c", "property": "band gap", "method": {"name": "HSE06, without phonons or spin–orbit coupling, but for the values that name the coupling", "program": "dft", "known_error": "In our tests on 150 semiconductors to which it gave 1 to 4 eV, HSE06 missed the measured gap by 0.3 eV on average, and was up to about 1 eV too narrow in ionic ones."}, "notes": ["HSE06's band edges were sought on its k-mesh, at points where the ground state's bands lie at or near their edges, and where its own levels pointed to a narrower gap. So a place that symmetry doesn't fix is usually taken from those bands, and is only rough.", "The change that spin–orbit coupling makes to the gap is from HSE06 made self-consistent with it.", "In our tests on 16 gaps under 4 eV, HSE06 with the coupling was 0.2 eV narrower than measured on average, and it can be 1 eV narrower in an ionic crystal.", "Coordinates of k are in the reciprocal axes of the conventional cell."], "values": {"band_gap_eV": 2.55, "gap_type": "indirect", "valence_top_at": "Γ", "conduction_bottom_at": "near k = (0.5, 0.44, 0)", "least_direct_gap_eV": 2.62, "least_direct_gap_at": "near k = (0.5, 0.44, 0)", "band_gap_with_spin_orbit_eV": 2.46, "least_direct_gap_with_spin_orbit_eV": 2.57}, "structure": {"cell": {"a": 10.028, "b": 6.551, "c": 13.052, "beta": 105.22}, "sites": [["K", "4e", 0.0095, 0.2449, 0.1253], ["K", "4e", 0.3349, 0.2371, 0.4508], ["Te", "4e", 0.2868, 0.718, 0.1659], ["Se", "4e", 0.0278, 0.7424, 0.1319], ["Se", "4e", 0.3238, 0.7368, 0.4844], ["Se", "4e", 0.3441, 0.1513, 0.7032]], "relaxed_in": "r²SCAN+rVV10", "starting_structure": "a calculated one from the Materials Project"}, "ground_state": {"method": "r²SCAN+rVV10", "program": "dft", "energy_above_hull_meV_per_atom": 8, "band_gap_eV": 2.0, "band_gap_with_spin_orbit_eV": 1.92, "magnetic_order": "none"}, "run_times": {"this_property": ["HSE06 single point with band energies, 2 runs (24 atoms): 2.3 min (12 k-points, bands at 8 k-points) and 3.4 min (9 k-points, bands at 1 k-point) on 32 vCPUs.", "HSE06+SOC single point with band energies (24 atoms, 9 k-points, bands at 1 k-point): 1.7 min on 32 vCPUs (AMD EPYC).", "Together these used 3.9 vCPU-hours."]}}